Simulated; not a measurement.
{"formula": "ScMg2Cu3", "space_group": "P4/mmm", "property": "orbital make-up of the electronic states", "method": {"name": "r²SCAN, with Löwdin's projections of the states", "program": "our DFT code", "known_error": "In our tests on 61 crystals, our DFT code and VASP agreed within 0.05 eV on a centre and 1 point on a share nine times in ten, but another choice of orbitals often changes a share by 10 to 60% of itself, and typically moves a centre by 0.1 eV, or by 0.3 for an early metal's d and 0.7 for a metal's p."}, "notes": ["Our DFT code projects the states on free atoms' orbitals, made orthogonal by Löwdin's method, and our own script averages over energy, so counts and shares are approximate.", "A shell's centre is the mean energy of the middle 80% of its filled states, over all its element's atoms, and its marks are the means around their 10% and 90% points. Its count includes its share of the bonds, so a formally empty shell has one too.", "Energies are from the Fermi level, and states are counted down to −12 eV, or −17 for Sc 3d. A shell may have gaps between its marks, so its centre is a mean and needn't be a level. Weight in a distant band can pull a mark far out, and the centre too.", "Densities of states are of both spins, and are converged to about 5%, except beside narrow peaks and in dips. Those at the Fermi level are averaged over about 0.1 eV, so beside a steep edge they take in its tail.", "The d shell of Sc is wide enough to take in part of the neighbours' states, so its weight in the filled states and at the Fermi level can be too high."], "caution": "Some of these results are doubtful; see the notes after them.", "values": {"filled_shells": {"Sc 3d": {"electrons_per_atom": 2.1, "centre_eV": -1.97, "lower_mark_eV": -4.1, "upper_mark_eV": -0.3}, "Cu 3d": {"electrons_per_atom": 9.8, "centre_eV": -3.25, "lower_mark_eV": -3.8, "upper_mark_eV": -2.7}}, "states_at_the_fermi_level_per_eV_per_atom": 0.43, "mean_states_per_eV_per_atom_in_ranges_from_the_fermi_level": {"−1.5 to 0 eV": 0.41, "−0.3 to 0 eV": 0.4, "0 to 0.3 eV": 0.46, "0 to 1.5 eV": 0.5}, "shares_at_the_fermi_level_percent": {"Sc 3d": 34, "Cu 3d": 8, "the rest": 58}, "states_at_the_fermi_level_per_eV_per_atom_of_its_element": {"Sc 3d": 0.87, "Cu 3d": 0.073}}, "structure": {"cell": {"a": 3.165, "c": 9.505}, "sites": [["Sc", "1a", 0, 0, 0], ["Mg", "2g", 0, 0, 0.3363], ["Cu", "1d", 0.5, 0.5, 0.5], ["Cu", "2h", 0.5, 0.5, 0.1717]], "relaxed_in": "r²SCAN", "starting_structure": "a calculated one from the Alexandria database"}, "ground_state": {"method": "r²SCAN", "program": "our DFT code", "energy_above_hull_meV_per_atom": 59, "magnetic_order": "none"}, "notes_on_the_results": {"notes": ["Within 1.5 eV of the Fermi level the density of states, per eV and atom and averaged over about 0.1 eV, is highest (0.60) at +0.70 eV. Within 1.5 eV of the Fermi level it is lowest (0.32) at the lower end of that range.", "The rest of the states lies in shells that aren't named, such as most elements' outer s, or in no orbital, as between the atoms. At the Fermi level it is so large that the named shells are a poor description. Most metals' empty p shells aren't projected on, so their neighbours' counts and shares take in part of that weight."]}, "run_times": {"this_property": ["Our DFT code, r²SCAN single point with density of states (6 atoms, 484 k-points, 3,087-point k-mesh for the density of states): 29 s on 4 vCPUs (AMD EPYC)."]}}